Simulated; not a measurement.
{"formula": "Ba2IrPt3Sb4", "space_group": "P-4m2", "property": "orbital make-up of the electronic states", "method": {"name": "r²SCAN, with Löwdin's projections of the states", "program": "our DFT code", "known_error": "In our tests on 61 crystals, our DFT code and VASP agreed within 0.05 eV on a centre and 1 point on a share nine times in ten, but another choice of orbitals often changes a share by 10 to 60% of itself, and typically moves a centre by 0.1 eV, or by 0.3 for an early metal's d and 0.7 for a metal's p."}, "notes": ["Our DFT code projects the states on free atoms' orbitals, made orthogonal by Löwdin's method, and our own script averages over energy, so counts and shares are approximate.", "A shell's centre is the mean energy of the middle 80% of its filled states, over all its element's atoms, and its marks are the means around their 10% and 90% points. Its count includes its share of the bonds, so a formally empty shell has one too.", "Energies are from the Fermi level, and states are counted down to −12 eV, or −17 for Ba 5p, Sb 5s and Sb 5p. A shell may have gaps between its marks, so its centre is a mean and needn't be a level. Weight in a distant band can pull a mark far out, and the centre too.", "Densities of states are of both spins, and are converged to about 5%, except beside narrow peaks and in dips. Those at the Fermi level are averaged over about 0.1 eV, so beside a steep edge they take in its tail.", "The rest of the states lies in shells that aren't named, such as most elements' outer s, or in no orbital, as between the atoms. Most metals' empty p shells aren't projected on, so their neighbours' counts and shares take in part of that weight.", "The empty d shell of Ba is projected on for the shares, and not for the counts.", "The d shell of Ba is wide enough to take in part of the neighbours' states, so its weight at the Fermi level can be too high."], "values": {"filled_shells": {"Ba 5p": {"electrons_per_atom": 6.0, "centre_eV": -13.56, "lower_mark_eV": -13.8, "upper_mark_eV": -12.5}, "Ir 5d": {"electrons_per_atom": 8.4, "centre_eV": -2.32, "lower_mark_eV": -4.4, "upper_mark_eV": -0.6}, "Pt 5d": {"electrons_per_atom": 9.2, "centre_eV": -3.57, "lower_mark_eV": -5.2, "upper_mark_eV": -1.8}, "Sb 5s": {"electrons_per_atom": 1.7, "centre_eV": -9.95, "lower_mark_eV": -11.6, "upper_mark_eV": -3.8}, "Sb 5p": {"electrons_per_atom": 3.6, "centre_eV": -3.85, "lower_mark_eV": -6.6, "upper_mark_eV": -0.8}}, "states_at_the_fermi_level_per_eV_per_atom": 0.57, "mean_states_per_eV_per_atom_in_ranges_from_the_fermi_level": {"−1.5 to 0 eV": 0.52, "−0.3 to 0 eV": 0.54, "0 to 0.3 eV": 0.59, "0 to 1.5 eV": 0.41}, "shares_at_the_fermi_level_percent": {"Sb 5p": 31, "Ir 5d": 19, "Pt 5d": 19, "Ba 5d": 17, "Sb 5s": 5, "the rest": 9}, "states_at_the_fermi_level_per_eV_per_atom_of_its_element": {"Ba 5d": 0.48, "Ir 5d": 1.1, "Pt 5d": 0.36, "Sb 5s": 0.073, "Sb 5p": 0.44}}, "structure": {"cell": {"a": 4.779, "c": 10.56}, "sites": [["Ba", "2g", 0, 0.5, 0.2469], ["Ir", "1a", 0, 0, 0], ["Pt", "1b", 0.5, 0.5, 0], ["Pt", "2g", 0, 0.5, 0.6207], ["Sb", "1c", 0.5, 0.5, 0.5], ["Sb", "1d", 0, 0, 0.5], ["Sb", "2g", 0, 0.5, 0.8807]], "relaxed_in": "r²SCAN", "starting_structure": "a calculated one from the Alexandria database"}, "ground_state": {"method": "r²SCAN", "program": "our DFT code", "energy_above_hull_meV_per_atom": 54, "magnetic_order": "none"}, "notes_on_the_results": {"notes": ["Within 1.5 eV of the Fermi level the density of states, per eV and atom and averaged over about 0.1 eV, is highest (0.65) at the lower end of that range. Within 1.5 eV of the Fermi level it is lowest (0.29) at +0.65 eV.", "These states are calculated without spin–orbit coupling, which would split Ba 5p, Ir 5d, Pt 5d and Sb 5p."]}, "run_times": {"this_property": ["Our DFT code, r²SCAN single point with density of states, 2 runs (10 atoms, 256 k-points, 1,372-point k-mesh for the density of states): 49 to 53 s each on 16 vCPUs (AMD EPYC).", "Of these, the runs added for the analysis of the shells (methods run: r²SCAN) used 13 vCPU-minutes.", "Of these, the runs added for the analysis of the Fermi level (methods run: r²SCAN) used 14 vCPU-minutes.", "A calculation may also rest on runs that weren't added for it."]}}